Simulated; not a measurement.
{"formula": "Sc4IrPd3", "space_group": "P4/mmm", "property": "Bader charges", "method": {"name": "r²SCAN, with Bader's analysis of the density", "program": "our DFT code", "known_error": "In our tests on over 100 crystals, our DFT code's and VASP's mean charges of an element differed by 0.01 e in the median, and by about 0.3 e at most, in perchlorates, where our DFT code's match a calculation with all the electrons."}, "notes": ["Sites are numbered by element in the order of the structure's list, and are given only where an element's atoms differ by 0.05 e or more.", "A Bader charge is not an oxidation state: in a salt it's usually smaller, and in an alloy it also counts how the atoms share the space.", "Our own script averages the atoms' charges, and gives any maximum of the density on a bond between two like atoms of a non-metal or metalloid to those atoms.", "Electrons between the atoms, as in an electride, count as an atom's unless the density has a maximum there.", "The values leave out spin–orbit coupling."], "caution": "The crystal's structure or ground state is in some doubt; see the notes after the results.", "structure": {"cell": {"a": 3.239, "c": 13.363}, "sites": [["Sc", "2g", 0, 0, 0.1206], ["Sc", "2g", 0, 0, 0.3738], ["Ir", "1c", 0.5, 0.5, 0], ["Pd", "1d", 0.5, 0.5, 0.5], ["Pd", "2h", 0.5, 0.5, 0.2479]], "relaxed_in": "r²SCAN", "starting_structure": "a calculated one from the Alexandria database"}, "values": {"mean_charges_e": {"Sc": 1.61, "Ir": -1.84, "Pd": -1.53}, "charges_of_unlike_sites_e": {"Pd1": -1.57, "Pd2": -1.51}, "mean_basin_volumes_Å3": {"Sc": 10.5, "Ir": 25.4, "Pd": 24.3}}, "ground_state": {"method": "r²SCAN", "program": "our DFT code", "energy_above_hull_meV_per_atom": 11, "magnetic_order": "ferromagnetic", "kind_of_order_is_decided_in_this_method": false}, "notes_on_the_results": {"notes": ["The remaining notes are on the crystal's structure and ground state.", "The magnetic order is undecided, since the lowest states are too close to rank with confidence. DFT often gives a metal weak moments that the real one lacks, so this one's may not be real."]}, "run_times": {"this_property": ["Our DFT code, r²SCAN single point with Bader charges (8 atoms, 676 k-points, spin-polarised): 82 s on 4 vCPUs (AMD EPYC)."]}}